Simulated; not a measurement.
{"defect": "interstitial O", "place": "6.0 Å into the amorphous InGaZnO₄ from interface 2, amorphous InGaZnO₄ over amorphous Al₂O₃", "stack": "amorphous Al₂O₃ on amorphous InGaZnO₄", "series": ["interstitial O in a stack of amorphous Al₂O₃ on amorphous InGaZnO₄, by its depth at interface 2, amorphous InGaZnO₄ over amorphous Al₂O₃"], "model": "The clean cell has 270 atoms and is 11.0 × 11.0 Å in the plane. It repeats 14 Å of amorphous InGaZnO₄ and 11 Å of amorphous Al₂O₃, with no vacuum. The periodic stack has 14 Å of amorphous InGaZnO₄ and 11 Å of amorphous Al₂O₃, with two abrupt interfaces and no hydrogen. Both glasses were melted and quenched together, with walls to keep their cations from mixing, on the learned potential NEP89, and then annealed on the learned potential PET-MAD, while a restraint kept the layers from polarising along the normal. This one was chosen from 8 that r²SCAN relaxed, by their energies, gaps, built-in fields and odd coordinations. r²SCAN aged it by keeping whichever of 630 local disturbances lowered it, and relaxed its atoms and its period at a fixed area. The disorder of so small a cell leaves a built-in field of about 0.4 V/nm in the amorphous InGaZnO₄, in r²SCAN. It is one model of many possible local structures.", "method": "Plane-wave PAW DFT in our DFT code, with waves that fade out about a cutoff of 510 eV and end at 561, the one k-point (¼, ¼, ¼) and 0.01 eV of Gaussian smearing. The meta-GGA r²SCAN and the screened hybrid HSE06 each relaxed all the atoms, at a fixed lattice. The learned potential PET-MAD, which knows no charge, relaxed 110 starts near this site and proposed 32 forms. Rough neutral single points, and then the relaxed states' orbitals, suggested which charges could be stable with the Fermi level between about -0.2 and 2.9 eV on HSE06's scale below. No charge past ±4 was tried, nor past ±2 in a cell that differs from the clean one only by an O atom or an added H. r²SCAN relaxed the likeliest forms, and some that were built by rule, with the charge +2, +1, 0, −1 or −2. In each charge that it held, it also relaxed any new form among the lowest two that another learned potential found from those forms and 32 or more distortions. That search had two rounds, whose starts and forms are counted together, repeats included. The second had more and other distortions, and handed up to twice as many forms to r²SCAN. In the end each charge's Gaussian was moved across the layers from the defect's centre, by its fitted dipole over that charge and by 4 Å at most. The dipole was fitted again there, and that correction is the one used unless it gave a lower energy. The forms were then ranked again. HSE06 relaxed the lowest of them and further starts, with the charge +2, +1, 0, −1 or −2. Each charge's lowest state was then solved again, in every functional, with a free spin and a search for lower electronic states. A charge counts only if it stays at the defect. Its periodic images are removed by this study's own solution of Komsa and Pasquarello's model, with a Gaussian charge and a fitted dipole between layers of calculated permittivity, lined up at the far atoms. As a check, HSE06 relaxed each state again in a cell of twice the area, without that search. A layer's band edges are calculated apart, in the same functional on a k-mesh, and lined up by the potential at its inner atoms. They are the bulk material's, and lack a thin layer's confinement, though a monolayer's are those of the lone sheet. A crystal's have r²SCAN's shift from spin–orbit coupling, which nothing else has, and a glass's lie in the tails of its bands. No energy has vibrations or temperature.", "known_errors": "Against 10 measured levels of dangling bonds at Si and SiC under SiO₂, HSE06 was 0.58 eV off on average (28% of the gap). That failed our check, as it did no better between like cases than predicting no change. On Si its +1/0 levels were on average 0.31 eV too low (28%), and its 0/−1 levels 0.13 eV too high (12%). On SiC those of a C adatom over a second-layer C, which may not be the measured centre, were 2.01 eV too high (62%). Against 46 measured levels of main-group defects in bulk crystals, placed in the middle of such stacks' channels, HSE06 gave a value for 43, and was 0.13 eV off on average (7% of the gap). That missed our marks, but beat predicting no change between like cases. Against 24 measured levels of transition metals placed likewise, HSE06 was 0.18 eV off on average (13% of the gap). That passed our check. Against 9 measured levels in insulators, which are less surely assigned, HSE06 gave a value for 7, and was 0.54 eV off on average (8% of the insulator's calculated gap), mostly too low. That missed our marks, but beat predicting no change between like cases. Against 36 measured valence offsets at insulators, HSE06 was 0.73 eV off on average (36% of their size), mostly too low. That missed our marks, but beat predicting no change between like cases. HSE06's isotropic hyperfine couplings were a median of 22% from 9 measured ones. That missed our marks, but beat predicting no change between like cases. This stack's HSE06 barrier for holes from amorphous InGaZnO₄ into amorphous Al₂O₃, as a mean over its interfaces, is 1.21 eV (127%) under one laboratory's measurement, and has the opposite sign, so which side's band edge is the higher is probably wrong here. A 4×4 k-mesh moved r²SCAN's formation energies of seven defects by up to 0.03 eV (about 1%) in a stack on Si that is 12 Å wide, and a Si vacancy's by 0.18 eV (about 5%) in one of 11 Å. The search for forms had one round unless the method says two, and it can miss a lower one, above all in a glass. After one round, a harder search put some charge over 0.1 eV lower in r²SCAN in 18 of 70 random defects, by 0.55 eV on average (19% of those formation energies) and up to 1.3. After two, a third round did so in 8 of 50 others, by 0.47 eV on average (23% of those formation energies) and up to 1.0. A state with fewer than two unpaired electrons had our DFT code's light search for lower electronic states, and its standard one lowered none of 180 such states. In 139 defects, VASP's r²SCAN levels on the same structures differed by 0.02 eV on average (0.8% of the first layer's HSE06 gap).", "notes": ["In HSE06 these atoms have left their sites in the clean stack, by up to 1.6 Å: in charge +2 and −2, Zn60. The energies and levels of such a charge include that rearrangement.", "In HSE06's charge 0 the added atom has pushed one of the stack's own over 2 Å away. The place given is the added atom's, and the trap may lie several Å from it.", "A cell of twice the area moves HSE06's energy of charge +2 by +0.21 eV, so the values aren't converged to better than that.", "In a cell of twice the area, charge +1 relaxed to other bonds, which is part of its change there.", "In HSE06's charge −2 the atoms that have moved or rebonded reach nearly or right across the cell, so that form may need its own periodic images. A cell of twice the area gave no check of it.", "A level within about 1 eV of an edge of amorphous InGaZnO₄ may be that of a carrier which the glass traps by itself, beside the defect.", "In HSE06 the valence band of amorphous Al₂O₃ reaches into the gap of amorphous InGaZnO₄, to 0.07 eV, so a level or a Fermi level under that lies in that band."], "conventions": "Edges, levels and orbitals count from each functional's own valence edge of amorphous InGaZnO₄, where that layer comes nearest to the defect. A formation energy has the Fermi level there, and exchanges atoms with O₂ molecules. Atoms keep their numbers in the clean stack. The near atoms' places count from the defect's centre, with z across the layers. Each is at its periodic image nearest that, so a bond may cross the cell's edge. An IAO charge is an atom's charge in our DFT code's intrinsic atomic orbitals. A distortion includes any shift of whole layers against each other, which so small a cell can exaggerate.", "band_edges_eV": {"HSE06": {"amorphous InGaZnO₄": {"valence": 0.0, "conduction": 2.62}, "amorphous Al₂O₃": {"valence": 0.07, "conduction": 5.51}}, "HISS": {"amorphous InGaZnO₄": {"valence": 0.0, "conduction": 3.55}, "amorphous Al₂O₃": {"valence": 0.0, "conduction": 6.51}}, "TASK": {"amorphous InGaZnO₄": {"valence": 0.0, "conduction": 2.47}, "amorphous Al₂O₃": {"valence": -0.04, "conduction": 6.07}}, "r²SCAN": {"amorphous InGaZnO₄": {"valence": 0.0, "conduction": 1.51}, "amorphous Al₂O₃": {"valence": 0.04, "conduction": 4.41}}}, "lowest held charges as the Fermi level rises through the gap of amorphous InGaZnO₄": {"HSE06": ["+2", "0", "−2"], "HISS": ["+2", "0", "−2"], "TASK": ["+1", "0", "−2"], "r²SCAN": ["+2", "0", "−2"]}, "charge_transition_levels": [{"charges": "+2/+1", "eV": {"HSE06": 1.33, "HISS": 1.89, "TASK": -0.13, "r²SCAN": 0.2}, "against amorphous InGaZnO₄": {"in the gap": ["HSE06", "HISS", "r²SCAN"], "under the valence edge": ["TASK"]}, "in_HSE06": {"both_charges_can_be_the_lowest": false, "mass_weighted_distortion_angstrom_root_u": 17.4, "note": "The two charges differ in their bonds, so the distortion and any relaxation energy include that rebonding, which may have a barrier.", "from the edges of amorphous InGaZnO₄, eV": {"over_valence": 1.33, "under_conduction": 1.29}, "from the edges of amorphous Al₂O₃, eV": {"over_valence": 1.26, "under_conduction": 4.17}, "eV in a cell of twice the area": 1.1}}, {"charges": "+2/0", "eV": {"HSE06": 1.13, "HISS": 1.61, "TASK": -0.06, "r²SCAN": 0.17}, "against amorphous InGaZnO₄": {"in the gap": ["HSE06", "HISS", "r²SCAN"], "under the valence edge": ["TASK"]}, "in_HSE06": {"both_charges_can_be_the_lowest": true, "mass_weighted_distortion_angstrom_root_u": 27.6, "note": "The two charges differ in their bonds, so the distortion and any relaxation energy include that rebonding, which may have a barrier.", "from the edges of amorphous InGaZnO₄, eV": {"over_valence": 1.13, "under_conduction": 1.49}, "from the edges of amorphous Al₂O₃, eV": {"over_valence": 1.06, "under_conduction": 4.38}, "eV in a cell of twice the area": 1.05}}, {"charges": "+1/0", "eV": {"HSE06": 0.93, "HISS": 1.33, "TASK": 0.01, "r²SCAN": 0.14}, "against amorphous InGaZnO₄": {"in the gap": ["HSE06", "HISS", "TASK", "r²SCAN"]}, "in_HSE06": {"both_charges_can_be_the_lowest": false, "mass_weighted_distortion_angstrom_root_u": 20.8, "note": "The two charges differ in their bonds, so the distortion and any relaxation energy include that rebonding, which may have a barrier.", "from the edges of amorphous InGaZnO₄, eV": {"over_valence": 0.93, "under_conduction": 1.7}, "from the edges of amorphous Al₂O₃, eV": {"over_valence": 0.86, "under_conduction": 4.58}, "at the fixed atoms of charge +1": {"vertical_level_eV": 3.08, "relaxation_energy_eV": 2.16}, "eV in a cell of twice the area": 1.0}}, {"charges": "0/−1", "eV": {"HSE06": 2.28, "HISS": 2.88, "TASK": 1.16, "r²SCAN": 1.17}, "against amorphous InGaZnO₄": {"in the gap": ["HSE06", "HISS", "TASK", "r²SCAN"]}, "in_HSE06": {"both_charges_can_be_the_lowest": false, "mass_weighted_distortion_angstrom_root_u": 21.7, "note": "The two charges differ in their bonds, so the distortion and any relaxation energy include that rebonding, which may have a barrier.", "from the edges of amorphous InGaZnO₄, eV": {"over_valence": 2.28, "under_conduction": 0.34}, "from the edges of amorphous Al₂O₃, eV": {"over_valence": 2.22, "under_conduction": 3.22}, "eV in a cell of twice the area": 2.3}}, {"charges": "0/−2", "eV": {"HSE06": 1.87, "HISS": 2.36, "TASK": 0.92, "r²SCAN": 0.92}, "against amorphous InGaZnO₄": {"in the gap": ["HSE06", "HISS", "TASK", "r²SCAN"]}, "in_HSE06": {"both_charges_can_be_the_lowest": true, "mass_weighted_distortion_angstrom_root_u": 26.5, "note": "The two charges differ in their bonds, so the distortion and any relaxation energy include that rebonding, which may have a barrier.", "from the edges of amorphous InGaZnO₄, eV": {"over_valence": 1.87, "under_conduction": 0.75}, "from the edges of amorphous Al₂O₃, eV": {"over_valence": 1.8, "under_conduction": 3.63}}}, {"charges": "−1/−2", "eV": {"HSE06": 1.46, "HISS": 1.85, "TASK": 0.67, "r²SCAN": 0.67}, "against amorphous InGaZnO₄": {"in the gap": ["HSE06", "HISS", "TASK", "r²SCAN"]}, "in_HSE06": {"both_charges_can_be_the_lowest": false, "mass_weighted_distortion_angstrom_root_u": 15.0, "note": "The two charges differ in their bonds, so the distortion and any relaxation energy include that rebonding, which may have a barrier.", "from the edges of amorphous InGaZnO₄, eV": {"over_valence": 1.46, "under_conduction": 1.16}, "from the edges of amorphous Al₂O₃, eV": {"over_valence": 1.39, "under_conduction": 4.04}, "at the fixed atoms of charge −1": {"vertical_level_eV": 3.51, "relaxation_energy_eV": 2.05}}}], "U = E(q+1) + E(q−1) − 2E(q), in eV, by q": {"+1": {"HSE06": -0.41, "HISS": -0.56, "TASK": 0.14, "r²SCAN": -0.06}, "0": {"HSE06": 1.36, "HISS": 1.56, "TASK": 1.15, "r²SCAN": 1.03}, "−1": {"HSE06": -0.82, "HISS": -1.04, "TASK": -0.49, "r²SCAN": -0.49}}, "charge_states": [{"charge": "+2", "formation_energy_eV": {"HSE06": -1.15, "HISS": -2.22, "r²SCAN": 0.59}, "in_HSE06": {"net_spin_moment_mu_B": 0, "atoms": [{"atom": "O271", "bonds_angstrom": {"O95": 1.412, "O263": 1.421}, "bond_angles_degrees": [112.2], "iao_charge": -0.04}, {"atom": "Ga3", "bonds_angstrom": {"O268": 1.782, "O138": 1.854, "O103": 1.866, "O266": 1.915}, "bond_angles_degrees": [88.4, 90.6, 107.1, 113.4, 116.3, 135.0], "iao_charge": 1.01, "iao_charge_in_the_clean_stack": 0.99}, {"atom": "O74", "bonds_angstrom": {"Ga12": 1.88, "Zn44": 1.999, "Zn53": 2.047}, "bond_angles_degrees": [100.8, 114.1, 116.3], "iao_charge": -1.05, "iao_charge_in_the_clean_stack": -0.93}, {"atom": "In23", "bonds_angstrom": {"O258": 2.021, "O140": 2.088, "O127": 2.185, "O227": 2.202, "O232": 2.214}, "iao_charge": 1.21, "iao_charge_in_the_clean_stack": 1.16}, {"atom": "O95", "bonds_angstrom": {"O271": 1.412, "Ga17": 2.062, "Ga13": 2.208}, "bond_angles_degrees": [113.5, 114.6, 119.6], "iao_charge": -0.38, "iao_charge_in_the_clean_stack": -0.9}, {"atom": "In24", "bonds_angstrom": {"O91": 2.019, "O195": 2.027, "O132": 2.036, "O248": 2.23}, "bond_angles_degrees": [87.0, 87.5, 101.6, 112.6, 124.5, 141.7], "iao_charge": 1.17, "iao_charge_in_the_clean_stack": 1.16}, {"atom": "O263", "bonds_angstrom": {"O271": 1.421, "Ga10": 1.985, "In29": 2.249}, "bond_angles_degrees": [92.9, 119.2, 120.8], "iao_charge": -0.4, "iao_charge_in_the_clean_stack": -0.92}, {"atom": "In25", "bonds_angstrom": {"O225": 2.112, "O106": 2.113, "O229": 2.165, "O122": 2.167}, "bond_angles_degrees": [78.9, 91.6, 93.5, 116.3, 117.8, 125.7], "iao_charge": 1.33, "iao_charge_in_the_clean_stack": 1.31}], "new_bonds_angstrom": {"Ga1–O265": 2.15, "In21–O72": 2.35, "In23–O232": 2.21, "In39–O117": 2.22, "Zn53–O74": 2.05, "Zn60–O81": 2.26, "Zn60–O218": 2.08, "O95–O271": 1.41, "O263–O271": 1.42}, "broken_bonds_angstrom": {"Ga3–O74": 2.64, "In23–O95": 2.67, "In24–O263": 2.62, "In25–O117": 2.64, "In35–O91": 2.77, "In39–O72": 3.2, "Zn60–O95": 3.19, "Zn60–O263": 3.28}, "largest_move_of_a_host_atom_angstrom": {"within 5 Å": 1.33, "beyond": 0.57}, "included_correction_for_periodic_images_eV": 0.2, "near_atoms_angstrom": {"O64": [0.57, 0.1, 0.04], "Ga17": [-0.5, 1.42, -0.66], "In29": [0.24, -1.07, 1.72], "O95": [-2.12, 0.88, 0.5], "In22": [1.03, -1.04, -1.91], "O131": [0.6, 1.07, -2.28], "O263": [-1.9, -1.38, 1.1], "O271": [-2.56, -0.44, 0.27], "O245": [-0.37, 0.95, 2.67], "O231": [-0.43, -2.43, -1.71], "O203": [2.34, -1.9, -0.51], "In37": [3.17, -0.3, 0.46], "O261": [2.18, -0.44, 2.35], "O243": [-0.25, 3.23, -0.54], "O238": [-1.88, 1.76, -2.12], "In36": [1.59, 1.72, 2.51], "O110": [0.62, -3.11, 1.7], "Ga13": [-2.07, 1.67, 2.56], "Ga10": [-2.51, -1.62, 2.98], "O258": [-2.4, 3.21, 1.59], "O91": [-3.56, -3.05, -0.76], "In23": [-3.78, 2.94, 0.13], "In24": [-2.69, -3.87, 0.87], "O132": [-2.25, -3.46, 2.81], "O195": [-1.37, -5.16, 0.02], "O232": [-4.77, 2.07, -1.65], "O140": [-5.08, 1.7, 1.2], "O227": [-3.29, 4.32, -1.51], "Zn53": [-4.54, -0.77, 4.54], "O127": [5.32, 3.94, -0.27], "O248": [-4.73, -4.42, 1.56], "Zn44": [-1.75, -1.43, 6.43], "O138": [-0.87, -3.24, 6.02], "O74": [-3.48, -2.09, 5.69], "O103": [-3.26, -5.29, 4.66], "Ga3": [-2.29, -4.43, 6.0], "O106": [1.33, 1.39, 7.68], "O266": [-1.08, 5.09, 6.0], "Ga12": [-4.37, -2.6, 7.27], "O225": [2.91, -1.76, 8.5], "O268": [-3.36, -4.28, 7.41], "In25": [2.75, 0.32, 8.83], "O122": [1.26, -0.44, 10.21], "O229": [3.92, 1.13, 10.46]}}, "change of HSE06's formation energy in a cell of twice the area, eV": 0.21, "higher_forms_without_the_electronic_search": {"r²SCAN": [{"eV_higher": 0.13, "net_spin_moment_mu_B": 0, "new_bonds_angstrom": {"Ga10–O74": 2.1, "In25–O204": 2.45, "In39–O117": 2.19, "Zn60–O218": 2.3, "O95–O271": 1.45, "O263–O271": 1.46}, "broken_bonds_angstrom": {"Ga3–O74": 2.48, "Ga10–O263": 2.41, "In23–O95": 2.65, "In25–O117": 2.82, "In39–O72": 3.03, "Zn60–O95": 2.84, "Zn60–O263": 2.97}}, {"eV_higher": 0.53, "net_spin_moment_mu_B": 0, "new_bonds_angstrom": {"Ga1–O265": 2.22, "Ga10–O271": 2.0, "In23–O232": 2.23, "In24–O271": 2.5, "In37–O64": 2.48, "In39–O117": 2.24, "Zn53–O74": 2.09, "Zn60–O218": 2.13, "O95–O263": 1.48, "O263–O271": 1.43}, "broken_bonds_angstrom": {"Ga3–O74": 2.59, "Ga10–O263": 2.86, "In23–O95": 2.83, "In24–O263": 3.35, "In25–O117": 2.59, "In39–O72": 3.16, "Zn60–O95": 3.16, "Zn60–O263": 3.35}}, {"eV_higher": 0.6, "net_spin_moment_mu_B": 0, "new_bonds_angstrom": {"Ga1–O265": 2.1, "Ga19–O116": 2.26, "In23–O232": 2.16, "In33–O242": 2.37, "In39–O117": 2.36, "Zn52–O95": 2.22, "Zn53–O74": 2.09, "Zn60–O81": 2.28, "Zn60–O218": 2.13, "O95–O271": 1.4, "O263–O271": 1.5}, "broken_bonds_angstrom": {"Ga3–O74": 2.49, "Ga13–O95": 3.28, "Ga17–O95": 3.68, "In23–O95": 2.65, "In30–O242": 3.21, "In38–O138": 2.66, "In39–O72": 3.11, "Zn60–O263": 3.33}}]}}, {"charge": "+1", "formation_energy_eV": {"HSE06": 0.18, "HISS": -0.33, "r²SCAN": 0.79}, "in_HSE06": {"net_spin_moment_mu_B": 1, "atoms": [{"atom": "O271", "bonds_angstrom": {"O263": 1.313, "Zn60": 2.079}, "bond_angles_degrees": [105.2], "iao_charge": -0.22}, {"atom": "O263", "bonds_angstrom": {"O271": 1.313, "In29": 2.261, "In24": 2.319}, "bond_angles_degrees": [110.4, 114.3, 124.1], "iao_charge": -0.3, "iao_charge_in_the_clean_stack": -0.92}, {"atom": "Ga10", "bonds_angstrom": {"O132": 1.883, "O104": 1.921, "O81": 1.995, "O129": 2.058, "O74": 2.095}, "iao_charge": 0.95, "iao_charge_in_the_clean_stack": 0.95}, {"atom": "In22", "bonds_angstrom": {"O231": 2.039, "O203": 2.086, "O131": 2.145, "O77": 2.184, "O64": 2.224}, "iao_charge": 1.25, "iao_charge_in_the_clean_stack": 1.23}, {"atom": "O65", "bonds_angstrom": {"Ga19": 1.818, "Zn46": 1.98, "In35": 2.189}, "bond_angles_degrees": [100.3, 122.1, 137.2], "iao_charge": -0.96, "iao_charge_in_the_clean_stack": -0.95}, {"atom": "In35", "bonds_angstrom": {"O231": 2.057, "O109": 2.1, "O126": 2.105, "O256": 2.174, "O65": 2.189}, "iao_charge": 1.19, "iao_charge_in_the_clean_stack": 1.18}, {"atom": "O91", "bonds_angstrom": {"Zn52": 1.902, "Zn42": 1.911, "In24": 2.043}, "bond_angles_degrees": [101.8, 119.7, 133.5], "iao_charge": -1.15, "iao_charge_in_the_clean_stack": -1.11}, {"atom": "In39", "bonds_angstrom": {"O218": 2.054, "O102": 2.054, "O70": 2.093, "O261": 2.221, "O117": 2.268}, "iao_charge": 1.24, "iao_charge_in_the_clean_stack": 1.25}], "new_bonds_angstrom": {"Ga10–O74": 2.1, "In21–O72": 2.38, "In39–O117": 2.27, "Zn60–O271": 2.08, "O263–O271": 1.31}, "broken_bonds_angstrom": {"Ga10–O263": 2.52, "In22–O65": 2.82, "In35–O91": 2.88, "In39–O72": 3.17, "Zn60–O263": 2.73}, "largest_move_of_a_host_atom_angstrom": {"within 5 Å": 0.53, "beyond": 0.54}, "hirshfeld_spins": {"O271": 0.58, "O263": 0.26}, "hyperfine_couplings_MHz": [{"atom": "O271", "isotope": "O-17", "isotropic": -54.8, "principal_values": [-276.7, 54.1, 58.3]}, {"atom": "O263", "isotope": "O-17", "isotropic": -26.2, "principal_values": [-126.2, 21.7, 26.0]}, {"atom": "O95", "isotope": "O-17", "isotropic": -21.7, "principal_values": [-43.7, -10.8, -10.7]}, {"atom": "In24", "isotope": "In-115", "isotropic": -18.2, "principal_values": [-29.2, -26.2, 0.6]}], "localised_orbitals": [{"eV": -0.15, "spin": "down", "filling": 1.0, "share_on_the_near_atoms": 0.56, "largest_shares": {"O271": 0.23, "O263": 0.21, "O73": 0.07, "O132": 0.04}}, {"eV": 2.54, "spin": "down", "filling": 0.0, "share_on_the_near_atoms": 0.94, "largest_shares": {"O271": 0.54, "O263": 0.24}}], "included_correction_for_periodic_images_eV": 0.06, "near_atoms_angstrom": {"O64": [0.17, 0.1, 0.05], "Ga17": [-0.82, 1.52, -0.52], "In29": [0.06, -1.02, 1.79], "In22": [0.99, -0.91, -1.75], "O131": [0.59, 1.15, -2.21], "O271": [-2.57, -0.91, 0.25], "O203": [2.27, -1.73, -0.32], "O263": [-2.04, -1.64, 1.2], "O245": [-0.48, 1.04, 2.64], "O95": [-2.41, 1.51, 0.56], "O231": [-0.44, -2.38, -1.73], "O261": [2.0, -0.38, 2.38], "In37": [3.3, -0.28, 0.68], "O243": [-0.36, 3.33, -0.51], "O238": [-1.93, 1.8, -2.14], "In36": [1.52, 1.75, 2.51], "O110": [0.58, -3.05, 1.81], "Ga19": [-0.74, 1.29, -3.49], "In35": [-2.12, -1.86, -2.8], "O65": [-0.81, -0.49, -3.88], "O104": [-0.83, -1.47, 3.84], "Zn60": [-4.09, 0.17, 1.17], "O126": [-3.65, -0.58, -2.15], "O77": [2.32, -1.29, -3.43], "O129": [-3.19, 0.14, 2.99], "O91": [-3.61, -3.12, -0.68], "In24": [-2.75, -3.84, 1.03], "Ga10": [-2.71, -1.76, 3.62], "O70": [1.42, 0.9, 4.63], "O132": [-2.32, -3.5, 3.02], "Zn52": [-4.82, -1.68, -1.03], "In39": [2.88, -0.58, 4.41], "O256": [-2.25, -4.03, -2.95], "Zn46": [0.35, -0.54, -5.49], "O218": [4.42, 0.3, 3.38], "O109": [-3.18, -2.03, -4.6], "O81": [-4.64, -2.16, 3.3], "Zn42": [-3.64, -4.67, -1.79], "O102": [3.17, -2.43, 5.25], "O74": [-3.09, -2.32, 5.6], "O117": [3.55, 0.19, 6.43]}}, "change of HSE06's formation energy in a cell of twice the area, eV": -0.02, "higher_forms_without_the_electronic_search": {"r²SCAN": [{"eV_higher": 0.16, "net_spin_moment_mu_B": 1, "new_bonds_angstrom": {"Ga10–O74": 2.05, "In29–O271": 2.26, "In39–O117": 2.28, "O263–O271": 1.34}, "broken_bonds_angstrom": {"Ga10–O263": 2.59, "In29–O263": 3.08, "In39–O72": 3.13}}]}}, {"charge": "0", "formation_energy_eV": {"HSE06": 1.11, "HISS": 1.0, "r²SCAN": 0.92}, "in_HSE06": {"net_spin_moment_mu_B": 0, "atoms": [{"atom": "O271", "bonds_angstrom": {"Ga17": 1.807, "In29": 2.045, "In22": 2.16}, "bond_angles_degrees": [111.2, 119.4, 129.0], "iao_charge": -0.81}, {"atom": "Ga17", "bonds_angstrom": {"O271": 1.807, "O243": 1.859, "O95": 1.923, "O238": 1.976, "O131": 2.284}, "iao_charge": 1.06, "iao_charge_in_the_clean_stack": 1.06}, {"atom": "O64", "bonds_angstrom": {"O242": 1.444, "In36": 2.124, "In37": 2.172}, "bond_angles_degrees": [105.1, 105.3, 123.9], "iao_charge": -0.45, "iao_charge_in_the_clean_stack": -0.81}, {"atom": "In22", "bonds_angstrom": {"O231": 2.061, "O203": 2.081, "O131": 2.134, "O271": 2.16, "O77": 2.214}, "iao_charge": 1.26, "iao_charge_in_the_clean_stack": 1.23}, {"atom": "O65", "bonds_angstrom": {"Ga19": 1.815, "Zn46": 1.971, "In35": 2.252}, "bond_angles_degrees": [98.7, 123.4, 137.6], "iao_charge": -0.98, "iao_charge_in_the_clean_stack": -0.95}, {"atom": "In29", "bonds_angstrom": {"O271": 2.045, "O110": 2.122, "O261": 2.162, "O263": 2.243, "O245": 2.291, "O104": 2.345}, "iao_charge": 1.23, "iao_charge_in_the_clean_stack": 1.23}, {"atom": "In36", "bonds_angstrom": {"O245": 2.075, "O75": 2.112, "O64": 2.124, "O206": 2.185, "O70": 2.217, "O261": 2.329}, "iao_charge": 1.19, "iao_charge_in_the_clean_stack": 1.18}, {"atom": "O242", "bonds_angstrom": {"O64": 1.444, "Zn57": 2.007, "In30": 2.337, "In33": 2.366}, "bond_angles_degrees": [96.5, 98.3, 99.7, 102.3, 117.1, 136.2], "iao_charge": -0.51, "iao_charge_in_the_clean_stack": -0.94}], "new_bonds_angstrom": {"Ga17–O271": 1.81, "In22–O271": 2.16, "In29–O271": 2.05, "In33–O242": 2.37, "In36–O64": 2.12, "In37–O64": 2.17, "In37–O72": 2.5, "In37–O218": 2.29, "In39–O117": 2.19, "O64–O242": 1.44}, "broken_bonds_angstrom": {"Ga17–O64": 3.67, "In22–O64": 3.73, "In22–O65": 3.06, "In29–O64": 3.73, "In36–O242": 2.86, "In37–O100": 3.21, "In37–O242": 3.21, "In39–O72": 3.25}, "largest_move_of_a_host_atom_angstrom": {"within 5 Å": 3.04, "beyond": 0.68}, "included_correction_for_periodic_images_eV": -0.06, "near_atoms_angstrom": {"O271": [0.0, 0.0, 0.0], "Ga17": [-0.81, 1.53, -0.52], "In29": [-0.18, -1.01, 1.77], "In22": [1.1, -0.9, -1.63], "O131": [0.67, 1.11, -2.21], "O203": [2.33, -1.67, -0.14], "O95": [-2.43, 1.47, 0.5], "O245": [-0.59, 1.07, 2.63], "O231": [-0.32, -2.38, -1.74], "O64": [2.55, 1.39, 0.94], "O263": [-2.34, -1.46, 1.37], "O261": [1.74, -0.49, 2.63], "O243": [-0.3, 3.32, -0.48], "O238": [-1.85, 1.84, -2.18], "In36": [1.35, 1.8, 2.64], "O110": [0.46, -3.03, 1.8], "In37": [3.36, -0.6, 1.27], "Ga19": [-0.64, 1.27, -3.49], "In35": [-2.11, -1.9, -2.66], "O65": [-0.88, -0.48, -3.91], "O75": [0.88, 3.68, 1.8], "O104": [-0.97, -1.38, 3.95], "O242": [3.37, 2.57, 0.76], "O77": [2.34, -1.34, -3.41], "In33": [1.8, 4.14, -0.06], "O70": [1.3, 1.04, 4.72], "Zn57": [4.72, 1.86, -0.55], "Zn46": [0.32, -0.58, -5.47], "O206": [2.91, 3.01, 3.58], "In30": [4.7, 2.36, 2.66]}}, "change of HSE06's formation energy in a cell of twice the area, eV": 0.06, "higher_forms_without_the_electronic_search": {"HSE06": [{"eV_higher": 0.23, "net_spin_moment_mu_B": 0, "new_bonds_angstrom": {"Ga17–O271": 1.97, "In22–O271": 2.36, "In29–O271": 2.12, "In36–O64": 2.32, "In37–O64": 2.45, "In39–O117": 2.46, "O64–O271": 1.48}, "broken_bonds_angstrom": {"In22–O64": 2.99, "In29–O64": 2.81, "In39–O72": 3.08}}], "r²SCAN": [{"eV_higher": 0.17, "net_spin_moment_mu_B": 0, "new_bonds_angstrom": {"Ga17–O271": 1.97, "In22–O271": 2.34, "In29–O271": 2.13, "In36–O64": 2.33, "In37–O64": 2.46, "In39–O117": 2.39, "O64–O271": 1.52}, "broken_bonds_angstrom": {"In22–O64": 2.99, "In29–O64": 2.82, "In39–O72": 3.09}}, {"eV_higher": 0.29, "net_spin_moment_mu_B": 0, "new_bonds_angstrom": {"In24–O271": 2.24, "In29–O271": 2.18, "O263–O271": 1.49}, "broken_bonds_angstrom": {"In29–O263": 3.1}}, {"eV_higher": 0.39, "net_spin_moment_mu_B": 0, "new_bonds_angstrom": {"Ga6–O258": 2.21, "In39–O117": 2.36, "Zn60–O271": 1.92, "O263–O271": 1.47}, "broken_bonds_angstrom": {"In39–O72": 3.07, "Zn60–O263": 2.73}}, {"eV_higher": 0.43, "net_spin_moment_mu_B": 0, "new_bonds_angstrom": {"Ga6–O258": 2.23, "Zn60–O271": 1.91, "O263–O271": 1.47}, "broken_bonds_angstrom": {"Zn60–O263": 2.72}}, {"eV_higher": 0.49, "net_spin_moment_mu_B": 0, "new_bonds_angstrom": {"In22–O271": 2.28, "In35–O271": 2.11, "O231–O271": 1.56}, "broken_bonds_angstrom": {"In35–O231": 2.63}}, {"eV_higher": 0.86, "net_spin_moment_mu_B": 0, "new_bonds_angstrom": {"Ga17–O271": 1.97, "In35–O271": 2.35, "O64–O271": 1.52}}]}}, {"charge": "−1", "formation_energy_eV": {"HSE06": 3.39, "HISS": 3.88, "r²SCAN": 2.09}, "in_HSE06": {"net_spin_moment_mu_B": 1, "atoms": [{"atom": "O271", "bonds_angstrom": {"Ga17": 1.91, "In29": 2.068, "In22": 2.2}, "bond_angles_degrees": [106.7, 118.2, 122.5], "iao_charge": -0.66}, {"atom": "O64", "bonds_angstrom": {"Ga17": 1.948, "In36": 2.198, "In37": 2.401}, "bond_angles_degrees": [86.9, 120.0, 148.3], "iao_charge": -0.62, "iao_charge_in_the_clean_stack": -0.81}, {"atom": "In22", "bonds_angstrom": {"O231": 2.042, "O203": 2.098, "O131": 2.194, "O77": 2.199, "O271": 2.2, "O65": 2.378}, "iao_charge": 1.23, "iao_charge_in_the_clean_stack": 1.23}, {"atom": "In29", "bonds_angstrom": {"O271": 2.068, "O110": 2.125, "O261": 2.174, "O104": 2.278, "O245": 2.287, "O263": 2.377}, "iao_charge": 1.23, "iao_charge_in_the_clean_stack": 1.23}, {"atom": "Zn60", "bonds_angstrom": {"O140": 1.969, "O263": 1.985, "O95": 2.03, "O129": 2.166}, "bond_angles_degrees": [80.2, 84.5, 89.8, 91.0, 102.3, 168.0], "iao_charge": 1.51, "iao_charge_in_the_clean_stack": 1.52}, {"atom": "O68", "bonds_angstrom": {"Ga1": 1.838, "Zn52": 1.926, "In37": 2.253}, "bond_angles_degrees": [109.2, 114.6, 116.0], "iao_charge": -0.97, "iao_charge_in_the_clean_stack": -0.97}, {"atom": "O82", "bonds_angstrom": {"Al172": 1.882, "Al153": 1.971, "Al171": 2.008, "Al176": 2.114}, "bond_angles_degrees": [87.3, 90.8, 92.3, 93.2, 95.9, 176.7], "iao_charge": -0.87, "iao_charge_in_the_clean_stack": -0.87}, {"atom": "Al149", "bonds_angstrom": {"O105": 1.731, "O204": 1.754, "O130": 1.765, "O134": 1.786}, "bond_angles_degrees": [90.7, 99.6, 108.2, 115.5, 119.3, 122.1], "iao_charge": 1.31, "iao_charge_in_the_clean_stack": 1.29}], "new_bonds_angstrom": {"Ga17–O271": 1.91, "In22–O271": 2.2, "In29–O271": 2.07, "In36–O64": 2.2, "In37–O64": 2.4, "O82–Al176": 2.11}, "broken_bonds_angstrom": {"In22–O64": 3.2, "In29–O64": 2.91, "Zn60–O68": 2.67, "O82–Al149": 2.62}, "largest_move_of_a_host_atom_angstrom": {"within 5 Å": 1.7, "beyond": 0.29}, "hirshfeld_spins": {"O64": 0.55, "O271": 0.38}, "hyperfine_couplings_MHz": [{"atom": "O64", "isotope": "O-17", "isotropic": -50.2, "principal_values": [-241.2, 44.7, 45.7]}, {"atom": "O271", "isotope": "O-17", "isotropic": -41.1, "principal_values": [-177.4, 26.3, 27.9]}, {"atom": "In36", "isotope": "In-115", "isotropic": -81.9, "principal_values": [-83.2, -82.9, -79.7]}, {"atom": "O242", "isotope": "O-17", "isotropic": -12.7, "principal_values": [-25.2, -6.5, -6.5]}], "localised_orbitals": [{"eV": 3.18, "spin": "down", "filling": 0.0, "share_on_the_near_atoms": 0.78, "largest_shares": {"O64": 0.42, "O271": 0.3}}], "included_correction_for_periodic_images_eV": 0.05, "near_atoms_angstrom": {"O271": [-0.39, -0.21, -0.3], "O64": [1.15, 1.29, 0.24], "Ga17": [-0.59, 1.68, -0.54], "In29": [-0.12, -0.93, 1.62], "In22": [0.77, -0.94, -2.02], "O131": [0.57, 1.23, -2.27], "O203": [2.11, -1.7, -0.6], "O95": [-2.21, 1.67, 0.58], "O261": [1.92, -0.4, 2.13], "O245": [-0.42, 1.08, 2.67], "O263": [-2.43, -1.37, 1.25], "In37": [3.06, -0.16, 0.35], "O231": [-0.52, -2.5, -1.83], "In36": [1.55, 1.79, 2.34], "O110": [0.5, -2.96, 1.73], "O238": [-1.95, 1.89, -2.17], "O243": [-0.39, 3.56, -0.6], "Zn60": [-3.57, 0.23, 1.01], "O65": [-0.77, -0.51, -3.78], "O104": [-0.82, -1.43, 3.73], "O77": [2.25, -1.22, -3.63], "O129": [-3.14, 0.41, 3.13], "O68": [5.11, -1.04, 0.65], "O140": [-4.83, 1.74, 1.16], "Zn52": [-5.0, -1.58, -0.98], "Ga1": [5.24, -2.41, 1.87], "O130": [4.41, 2.95, 6.12], "Al149": [4.46, 3.2, 7.86], "O134": [2.95, 3.09, 8.81], "O204": [5.49, 1.86, 8.32], "O105": [5.08, 4.8, 7.63], "Al172": [-5.14, 1.75, 10.08], "Al171": [3.31, 2.78, 10.64], "Al153": [-4.04, 4.26, 10.09], "O82": [5.17, 3.48, 10.37], "Al176": [-5.42, 3.53, 12.44]}}, "change of HSE06's formation energy in a cell of twice the area, eV": 0.07, "higher_forms_without_the_electronic_search": {"HSE06": [{"eV_higher": 0.04, "net_spin_moment_mu_B": 1, "new_bonds_angstrom": {"Ga17–O271": 1.91, "In22–O271": 2.19, "In29–O271": 2.07, "In36–O64": 2.2, "In37–O64": 2.38, "Zn60–O126": 2.26, "O82–Al176": 2.09}, "broken_bonds_angstrom": {"In22–O64": 3.22, "In29–O64": 2.95, "Zn60–O68": 2.82, "Zn60–O129": 2.67, "O82–Al149": 2.64}}], "r²SCAN": [{"eV_higher": 0.11, "net_spin_moment_mu_B": 1, "new_bonds_angstrom": {"Ga17–O271": 1.89, "In22–O271": 2.14, "In29–O271": 2.05, "In33–O64": 2.23, "In36–O64": 2.16, "O82–Al176": 2.15}, "broken_bonds_angstrom": {"In22–O64": 3.69, "In29–O64": 3.47, "Zn60–O68": 2.63, "O82–Al149": 2.6}}]}}, {"charge": "−2", "formation_energy_eV": {"HSE06": 4.86, "HISS": 5.72, "r²SCAN": 2.76}, "in_HSE06": {"net_spin_moment_mu_B": 0, "atoms": [{"atom": "O271", "bonds_angstrom": {"Zn60": 2.018, "In22": 2.167, "Ga17": 2.198, "In35": 2.377, "In29": 2.394}, "iao_charge": -0.95}, {"atom": "In22", "bonds_angstrom": {"O231": 2.035, "O203": 2.123, "O77": 2.165, "O271": 2.167, "O131": 2.207, "O65": 2.418}, "iao_charge": 1.22, "iao_charge_in_the_clean_stack": 1.23}, {"atom": "O64", "bonds_angstrom": {"Ga17": 1.843, "In29": 2.161, "In36": 2.185, "In37": 2.454}, "bond_angles_degrees": [84.4, 86.4, 95.6, 104.4, 123.1, 148.2], "iao_charge": -0.83, "iao_charge_in_the_clean_stack": -0.81}, {"atom": "In29", "bonds_angstrom": {"O110": 2.143, "O64": 2.161, "O261": 2.218, "O263": 2.229, "O203": 2.385, "O271": 2.394}, "iao_charge": 1.22, "iao_charge_in_the_clean_stack": 1.23}, {"atom": "O104", "bonds_angstrom": {"Ga10": 1.901, "Zn43": 2.052, "Zn44": 2.145, "In38": 2.212}, "bond_angles_degrees": [82.2, 99.9, 104.6, 106.1, 107.9, 148.0], "iao_charge": -1.03, "iao_charge_in_the_clean_stack": -0.94}, {"atom": "In36", "bonds_angstrom": {"O245": 2.111, "O75": 2.139, "O64": 2.185, "O206": 2.188, "O261": 2.232, "O242": 2.254}, "iao_charge": 1.19, "iao_charge_in_the_clean_stack": 1.18}, {"atom": "O70", "bonds_angstrom": {"Zn43": 1.941, "In31": 2.036, "In39": 2.086}, "bond_angles_degrees": [108.1, 122.5, 129.4], "iao_charge": -0.97, "iao_charge_in_the_clean_stack": -0.95}, {"atom": "Zn60", "bonds_angstrom": {"O95": 1.918, "O263": 1.943, "O126": 2.011, "O271": 2.018}, "bond_angles_degrees": [84.5, 89.6, 92.4, 109.2, 117.6, 133.0], "iao_charge": 1.52, "iao_charge_in_the_clean_stack": 1.52}], "new_bonds_angstrom": {"Ga17–O271": 2.2, "In22–O271": 2.17, "In29–O203": 2.38, "In29–O271": 2.39, "In35–O271": 2.38, "In36–O64": 2.19, "In37–O64": 2.45, "Zn44–O104": 2.15, "Zn60–O126": 2.01, "Zn60–O271": 2.02, "O82–Al176": 2.08}, "broken_bonds_angstrom": {"In22–O64": 3.12, "In29–O104": 3.15, "In36–O70": 2.67, "Zn60–O68": 3.49, "Zn60–O129": 3.32, "Zn60–O140": 3.25, "O82–Al149": 2.67}, "largest_move_of_a_host_atom_angstrom": {"within 5 Å": 1.55, "beyond": 0.36}, "included_correction_for_periodic_images_eV": 0.23, "near_atoms_angstrom": {"O64": [0.84, 0.93, 0.35], "O271": [-0.99, -0.51, -0.95], "In29": [0.07, -0.92, 1.16], "Ga17": [-0.56, 1.62, -0.63], "O203": [1.75, -1.64, -0.38], "In22": [0.78, -0.95, -2.13], "O131": [0.59, 1.24, -2.28], "Zn60": [-2.74, -0.15, -0.03], "O95": [-2.2, 1.62, 0.48], "O263": [-2.1, -1.42, 1.29], "O245": [-0.48, 1.0, 2.67], "O261": [1.97, -0.41, 2.19], "In37": [3.04, -0.14, 0.38], "In36": [1.45, 1.76, 2.28], "O110": [0.48, -2.93, 1.78], "O238": [-1.98, 1.95, -2.24], "O243": [-0.32, 3.51, -0.65], "O231": [-0.23, -2.68, -2.5], "In35": [-2.16, -1.88, -2.51], "O242": [3.31, 1.88, 1.01], "O65": [-0.78, -0.42, -3.91], "O126": [-3.7, -0.36, -1.79], "O75": [0.85, 3.73, 1.7], "Ga10": [-2.58, -1.43, 3.13], "O104": [-0.94, -1.49, 4.08], "O77": [2.31, -1.22, -3.64], "Zn43": [-0.4, 0.44, 4.53], "O70": [1.53, 0.6, 4.69], "In39": [2.84, -0.87, 4.0], "In38": [-0.3, -3.55, 3.62], "O206": [2.79, 2.95, 3.54], "Zn44": [-1.51, -1.49, 6.15], "In31": [2.64, 2.06, 5.58]}}, "higher_forms_without_the_electronic_search": {"r²SCAN": [{"eV_higher": 0.04, "net_spin_moment_mu_B": 0, "new_bonds_angstrom": {"Ga17–O271": 2.06, "In22–O271": 2.16, "In29–O271": 2.22, "In35–O271": 2.34, "In36–O64": 2.18, "In37–O64": 2.47, "Zn44–O104": 2.16, "O82–Al176": 2.12}, "broken_bonds_angstrom": {"In22–O64": 3.14, "In29–O104": 3.17, "Zn60–O68": 2.63, "O82–Al149": 2.65}}, {"eV_higher": 0.13, "net_spin_moment_mu_B": 0, "new_bonds_angstrom": {"Ga6–O258": 2.22, "Ga17–O271": 1.9, "In22–O271": 2.14, "In29–O271": 2.07, "In33–O64": 2.34, "In36–O64": 2.14, "In37–O64": 2.47, "Zn60–O126": 2.14, "O82–Al176": 2.08}, "broken_bonds_angstrom": {"Ga17–O238": 2.36, "In22–O64": 3.52, "In29–O64": 3.38, "In36–O70": 2.62, "Zn60–O68": 3.01, "Zn60–O129": 2.96, "O82–Al149": 2.68}}]}}], "agreement_of_the_functionals": {"formation_energies_of_one_sign": "3 of 5"}, "run_times": ["r²SCAN relaxation in our DFT code, 36 runs (270 to 271 atoms): 71 to 1,030 s each on 16 vCPUs (AMD EPYC, AMD EPYC 9755, Intel Xeon, Intel Xeon 6975P-C, Intel Xeon Platinum 8375C, Intel Xeon Platinum 8488C).", "search of the defect's forms with the learned potential PET-MAD, 2 runs (271 atoms): 262 to 533 s each on 16 vCPUs (Intel Xeon).", "r²SCAN single point with a search for lower states in our DFT code, 7 runs (270 to 271 atoms): 135 to 446 s each on 16 vCPUs (AMD EPYC, Intel Xeon).", "r²SCAN rough single points on the proposed forms in our DFT code, 8 runs (271 atoms): 121 to 275 s each on 16 vCPUs (AMD EPYC, AMD EPYC 9755, Intel Xeon).", "relaxations with a learned potential, and not DFT, 10 runs (271 atoms): 8 to 29 s each on one shared H100.", "HSE06 relaxation in our DFT code (270 atoms): 19 s on one H200.", "HSE06 single point with a search for lower states in our DFT code (270 atoms): 35 s on one H200.", "HSE06 relaxation in our DFT code, 5 runs (271 atoms): 382 to 1,478 s each on 16 vCPUs (AMD EPYC, Intel Xeon).", "HSE06 relaxation in our DFT code, 4 runs (271 atoms): 365 to 1,485 s each on 32 vCPUs (AMD EPYC, Intel Xeon).", "HSE06 single point with a search for lower states in our DFT code, 7 runs (271 atoms): 38 to 53 s each on one H100.", "HISS single point with a search for lower states in our DFT code, 6 runs (270 to 271 atoms): 52 to 72 s each on one H100.", "TASK single point with a search for lower states in our DFT code, 5 runs (271 atoms): 13 to 20 s each on one H100.", "TASK single point with a search for lower states in our DFT code (270 atoms): 129 s on 16 vCPUs (AMD EPYC).", "r²SCAN relaxation in our DFT code (270 atoms): 15 s on one H100.", "HSE06 relaxation in our DFT code (540 atoms): 555 s on 60 vCPUs (Intel Xeon).", "HSE06 relaxation in our DFT code, 5 runs (541 atoms): 46 to 155 s each on one H100."]}